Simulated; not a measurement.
{"formula": "Ge4SeS3", "space_group": "P-1", "property": "barrier to an ion's migration", "of": {"ion": "Ge", "charge": 2, "mechanism": "vacancy", "path": "the easiest"}, "method": {"name": "HSE06 in a supercell, on paths from nudged elastic bands in the learned potential PET-MAD", "program": "The DFT code, with UPET 0.3.1 and ASE 3.30 for the paths", "known_error": "In our tests on 21 barriers of charged defects in insulators, nearly all of them vacancies, HSE06 missed the measured one by 0.16 eV on average and was too low in 17, where r²SCAN missed by 0.13 eV."}, "notes": ["The barrier is the least energy, above the lowest form of one isolated vacancy, at which the hops that were found join into an endless path. The energy to make the vacancy, its binding to other defects, and zero-point motion are left out.", "The potential's own values and the size corrections come from structures that the learned potential PET-MAD relaxed and DFT didn't. The potential was trained on r²SCAN, and has no notion of charge.", "Each energy has its own size correction, for the strain between the defect and its periodic copies, which the potential finds in a cell of 320 atoms. By a sum over point charges, the charge's interaction with its copies makes the barrier too high by about 0.6 eV divided by the static permittivity, which wasn't calculated.", "HSE06 samples the supercell's whole zone with one special k-point.", "The limiting hop is that of DFT's path, and needn't be the one that sets the potential's own barrier.", "An element's sites are numbered in the order in which the structure lists them.", "Fixed settings of the search for hops, unless a run says otherwise: BFGS relaxes the defect's forms to 0.015 eV/Å or for 150 steps, whichever comes first. A band starts with 5 to 9 images between its ends, and has springs of 1 eV/Å² and the improved tangent. FIRE moves it to 0.3 eV/Å or for 25 steps, and then, with its top image climbing and looser limits for the others, to 0.04 eV/Å or for 80 steps. A band that passes a resting place is split there. A top image that hasn't settled is then moved on its own, by BFGS. A hop is given up if its ends relax to other places, if over 0.12 eV/Å is left on its top image, or if an atom jumps over 2.2 Å between images. In a larger cell BFGS relaxes each form and saddle to 0.01 eV/Å or for 110 steps, with a saddle kept from moving along its band. Any band still running 120 minutes into the search is stopped, and so is any relaxation at 180 minutes.", "Fixed settings of DFT's correction of a hop: it takes up to 10 quasi-Newton steps, which start from the potential's force constants and move no atom over 0.2 Å. They end once the next is predicted to change the energy by under 0.02 eV, or 0.06 after the last that is allowed, and that change is added. A saddle whose first forces reach 0.15 eV/Å (rms) is also tested by a step off it, if any step is left. HSE06 takes its own such steps after the semilocal functional's, from that one's geometry and force constants wherever it has settled the cell.", "The remaining notes are on the crystal's structure and ground state.", "The gap in r²SCAN+rVV10 is typically 20 to 30% too narrow, by our tests."], "caution": "Some of these results are doubtful; see the notes after them.", "values": {"barrier_eV": 0.73, "path_crosses_the_crystal": "along a", "hops_calculated_in_DFT": [{"between": "Ge4 and Ge3", "length_Å": 3.92, "saddle_above_the_lowest_form_eV": 0.73}, {"between": "Ge4 and Ge1", "length_Å": 3.65, "direction": "along [110]", "saddle_above_the_lowest_form_eV": 0.77}, {"between": "Ge4 and Ge1", "length_Å": 3.66, "direction": "along [110]", "saddle_above_the_lowest_form_eV": 0.83}], "energy_above_the_lowest_form_eV": {"Ge3": 0.0, "Ge4": 0.0, "Ge1": 0.03, "Ge2": 0.03}, "neighbours_of_the_moving_ion": {"at_the_limiting_saddle": "1 S at 2.27 Å, 1 more S at 2.66 Å and 1 Se at 2.77 Å", "nearest_other_atom_there": "S at 2.91 Å", "nearest_S_there_had_they_not_moved": "1.90 Å", "nearest_S_when_it_is_on_its_lattice_site": "2 at 2.42 Å"}, "size_correction_in_the_barrier_eV": -0.08, "by_the_learned_potential_alone": {"barrier_eV": 0.85, "energies_along_the_limiting_hop_without_size_correction_eV": [0.0, 0.22, 0.64, 1.05, 0.47, 0.85, 1.05, 0.29, 0.04], "limiting_hop_bows_by_Å": 0.7}}, "structure": {"cell": {"a": 5.772, "b": 5.772, "c": 11.264, "alpha": 101.97, "beta": 101.65, "gamma": 101.43}, "sites": [["Ge", "2i", 0.114, 0.2517, 0.117], ["Ge", "2i", 0.2436, 0.624, 0.6295], ["Ge", "2i", 0.2426, 0.8628, 0.3712], ["Ge", "2i", 0.3783, 0.2492, 0.8776], ["Se", "2i", 0.2989, 0.2984, 0.3498], ["S", "2i", 0.194, 0.2135, 0.6569], ["S", "2i", 0.2077, 0.6945, 0.1495], ["S", "2i", 0.2967, 0.8087, 0.8512]], "relaxed_in": "r²SCAN+rVV10", "starting_structure": "an ordered model of a disordered alloy, made by putting other elements into a structure from the Materials Project or the Crystallography Open Database and relaxing it with the learned potential PET-OMat"}, "ground_state": {"method": "r²SCAN+rVV10", "program": "dft", "energy_above_hull_meV_per_atom": 27, "magnetic_order": "none"}, "notes_on_the_results": {"notes": ["The supercell has 64 atoms and repeats every 11.5 Å, with the crystal's lattice held. The vacancy is made by removing Ge²⁺, against a uniform background charge, so no polaron goes with it. Ge has covalent bonds here, so a real vacancy may take a lower charge. The lattice is r²SCAN+rVV10's, and HSE06's own could give another barrier. Nothing is added to HSE06 for the dispersion forces that the ground state's method has. The potential has no notion of charge, so its own energies may be those of another charge.", "As the potential relaxes it, without DFT, the vacancy is lowest at Ge4. It is 0.01 eV higher at Ge3, 0.03 eV higher at Ge2 and 0.04 eV higher at Ge1.", "The path also needs 1 other kind of hop, with a lower saddle, which this calculation left to the potential.", "In the potential, and before any correction for the cell's size, the limiting hop has a resting place on the way, 0.58 eV below the saddle.", "For comparison, r²SCAN+rVV10 by the DFT code puts the limiting saddle 0.77 eV above the same form of the vacancy, with the same correction for the cell's size, where HSE06 has 0.73.", "On the vacancy as r²SCAN+rVV10 had relaxed it, HSE06 found forces of 0.04 eV/Å (rms), so small that the gain from relaxing was only estimated. On the saddle as r²SCAN+rVV10 had relaxed it, HSE06 found forces of 0.06 eV/Å (rms), and took 1 step, which moved atoms by up to 0.06 Å.", "To the potential this lattice is squeezed, with a mean pressure of 0.8 GPa, which can shift its own values.", "In the supercell the potential has 0.88 eV for the saddle that limits its own easiest path, and on the same structures, with no atom moved, a second potential, PET-OMat, has 0.78 eV.", "The search follows a limited number of forms and hops, and can miss a lower path. Of 32 candidate hops, 22 were followed to a saddle."]}, "run_times": {"this_property": ["HSE06 single point, 9 runs: from 20 s (16 atoms, 18 k-points) to 90 s (63 atoms, 1 k-point, charged cell) on 16 vCPUs (AMD EPYC), summing to 8.9 min.", "r²SCAN+rVV10 single point, 22 runs: from 12 s (16 atoms, 18 k-points) to 33 s (63 atoms, 1 k-point, charged cell) on 4 vCPUs (AMD EPYC), summing to 8.6 min.", "The learned potential PET-MAD, relaxations and nudged elastic bands for a vacancy's hops (63 atoms, at least 22 paths, minima and saddles relaxed again with 319 atoms): 46 min on 16 vCPUs (Intel Xeon).", "The learned potential PET-MAD, finite-difference Hessian to precondition DFT's steps, 7 runs (63 atoms): 29 to 49 s each on 4 vCPUs, summing to 5.1 min.", "Together these used 16 vCPU-hours."]}}